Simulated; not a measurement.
{"formula": "CsCoPuSe3", "space_group": "Cmcm", "property": "altermagnetism and spin splitting", "method": {"name": "r²SCAN+rVV10", "program": "dft", "known_error": "Its classing of a given order agreed with a second analysis for all 137 antiferromagnets in our tests, so it is as sure as the calculated order and structure."}, "notes": ["These values belong to the calculated collinear order, which may well not be the real one, and another order would have others.", "In the calculated order, spins are opposed in all of the Co–Pu pairs at 3.47 Å and in none of the Co–Co pairs at 4.17 Å. The real crystal's pattern can be another.", "The values leave out spin–orbit coupling.", "The remaining notes are on the crystal's structure and ground state.", "A partly filled 5f shell has several states in r²SCAN, and a calculation can end in one that is up to 0.1 eV per atom above the lowest, with another gap and another ranking of the magnetic orders.", "The moments on plutonium are the spins alone, without the orbital moment, which opposes the spin and is usually as large or larger. The real moments on plutonium, and their order, may be quite different, or they may vanish. With five 5f electrons plutonium's real moment is about 1 μB at most, and with six it is zero, so a larger spin here doesn't mean a larger real moment.", "r²SCAN puts the filled 5f levels of plutonium too high and the empty ones too low, which can close a gap.", "Without a U, r²SCAN+rVV10 can turn an insulating sulfide or selenide with moments into a metal, as r²SCAN did GaV₄S₈ in our tests, though most such metals had no gap in HSE06 either.", "r²SCAN+rVV10 can give a metal moments that are too large, or that the real one lacks, and can choose the wrong order."], "caution": "The crystal's structure or ground state is in some doubt; see the notes after the results.", "structure": {"cell": {"a": 4.166, "b": 15.722, "c": 10.888}, "sites": [["Cs", "4c", 0, 0.2613, 0.25], ["Co", "4c", 0, 0.5357, 0.25], ["Pu", "4a", 0, 0, 0], ["Se", "4c", 0, 0.9463, 0.25], ["Se", "8f", 0, 0.3814, 0.564]], "relaxed_in": "r²SCAN+rVV10", "starting_structure": "a calculated one from the Alexandria database"}, "values": {"is_altermagnet": false, "largest_spin_moment_within_a_sphere_μB": 4.61, "best_other_order_less_best_altermagnet_meV_per_magnetic_atom": -35}, "ground_state": {"method": "r²SCAN+rVV10", "program": "dft", "energy_above_hull_meV_per_atom": 0, "magnetic_order": "antiferromagnetic", "kind_of_order_is_decided_in_this_method": false}, "notes_on_the_results": {"notes": ["It isn't an altermagnet, since a translation takes one spin's atoms to the other's, which makes the two spins' bands the same at every k-point. Of the orders that were searched, the best altermagnet lies 35 meV per Co or Pu atom higher. That compares the best order of each sort on the structure and k-points of the search's rougher runs, and so leaves out what each gains by relaxing.", "The remaining notes are on the crystal's structure and ground state.", "The magnetic order is undecided, since the lowest states are too close to rank with confidence.", "Spin–orbit coupling takes the ground state's density of states at the Fermi level from 0.13 to 0.27 per eV per atom."]}}